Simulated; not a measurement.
{"formula": "Cs3Sr2PaTe6", "space_group": "C2/m", "property": "electric field gradients and quadrupole couplings", "method": {"name": "r²SCAN+rVV10", "program": "dft", "known_error": "In our tests on 74 crystals, 83 quadrupole couplings of various elements lay typically 10% from the measured ones, and within 25% four times in five, though small ones can be far off."}, "notes": ["The gradients are for atoms at rest. Vzz is the tensor's principal value of largest size. A coupling is the size of eQVzz/h, for the isotope's tabulated quadrupole moment Q (Stone, IAEA, INDC(NDS)-0833, 2021). A site's number counts its element's sites in the structure's order. The gradients are calculated with harder PAW data than usual, which can change the gradients at elements other than Pa by about a tenth.", "Spin–orbit coupling is left out, which can move the gradients at and beside Pa and Te. In our tests it moved some heavy elements' by next to nothing, and Bi's in Bi₂Se₃ by over half.", "The remaining notes are on the crystal's structure and ground state.", "Few compounds of Pa have been made, so a missing competing phase is likelier than usual.", "The gap in r²SCAN+rVV10 is typically 20 to 30% too narrow, by our tests.", "With spin–orbit coupling a gap in r²SCAN+rVV10 is usually too narrow, so it needn't be nearer the real one than the gap without."], "values": {"sites": {"Cs1": {"Vzz_1e21_V_per_m2": -9.46, "asymmetry": 0.07, "isotope": "133Cs", "quadrupole_coupling_size_MHz": 0.785, "highest_NQR_line_MHz": 0.168}, "Cs2": {"Vzz_1e21_V_per_m2": -8.44, "asymmetry": 0.04, "isotope": "133Cs", "quadrupole_coupling_size_MHz": 0.7, "highest_NQR_line_MHz": 0.15}, "Sr": {"Vzz_1e21_V_per_m2": 1.23, "asymmetry": 0.39, "isotope": "87Sr", "quadrupole_coupling_size_MHz": 9.1, "highest_NQR_line_MHz": 1.5}, "Pa": {"Vzz_1e21_V_per_m2": -1.1, "asymmetry": 0.74, "Vzz_axis": "along b"}, "Te1": {"Vzz_1e21_V_per_m2": 3.18, "asymmetry": 0.09}, "Te2": {"Vzz_1e21_V_per_m2": 3.0, "asymmetry": 0.35}}}, "structure": {"cell": {"a": 8.172, "b": 14.11, "c": 9.209, "beta": 107.04}, "sites": [["Cs", "2a", 0, 0, 0], ["Cs", "4g", 0, 0.3228, 0], ["Sr", "4h", 0, 0.1652, 0.5], ["Pa", "2d", 0, 0.5, 0.5], ["Te", "4i", 0.2635, 0, 0.7008], ["Te", "8j", 0.2176, 0.3471, 0.6954]], "relaxed_in": "r²SCAN+rVV10", "starting_structure": "a calculated one from the Alexandria database"}, "ground_state": {"method": "r²SCAN+rVV10", "program": "dft", "energy_above_hull_meV_per_atom": 0, "magnetic_order": "none"}, "run_times": {"this_property": ["r²SCAN+rVV10 single point with electric field gradients (12 atoms, 84 k-points, 800 eV cutoff): 35 s on 16 vCPUs (AMD EPYC)."]}}